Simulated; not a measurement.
{"material": "amorphous SiO₂/largely crystalline HfO₂ with an oxide layer of Ho", "family": "dipole layers between amorphous silica and largely crystalline hafnia", "design": {"dopant": "Ho", "codopant": null, "share": 50}, "added_cations_1e14_per_cm2": {"Ho": 7.26}, "method": "Learned potentials made this structure. NEP89 quenched the two films, and PET-MAD relaxed them, and then, with every mass set to 25 u, melted the middle of the stack at 5000 K, held it at 3200 K for 4.5 ps, cooled it to 1400 K in 9 ps and then to 100 K, and relaxed it. r²SCAN in our DFT code at 500 eV (PAW, Γ point, dipole correction) then relaxed it for up to 12 steps, towards 0.12 eV/Å. Atoms tagged 0 stayed where the potentials put them, and those tagged 2 moved as one body. The undoped stacks' and crystalline oxides' values were calculated beforehand in our DFT code, with the same PAW files. A threshold shift is the vacuum step of a blank, which is the same stack with a layer of HfO₂, less this stack's. The learned potential is poor for open 4f shells, so it melted Y in place of Ho, and only the DFT relaxation tells the two apart. There Ho is trivalent, with its 4f electrons held in the core, so their levels are left out of the gap.", "check_against_measurements": "This method missed its check: for six elements, differences between mean shifts were 0.32 V off, where 0.25 was allowed and predicting no change gives 0.44. That supports a large change's direction, and not its size. The other quantities are unchecked. No measured shift was compared for Ho.", "limits": "There is no silicon channel, gate metal or fixed charge, and the layer was put at the interface by hand. The potentials have no explicit long-range electrostatics. PET-MAD's energies favour large dipoles more than r²SCAN's do, so it probably exaggerates differences between layers. The slab's free faces can set its gap. The melt's height is fixed by an assumed volume for each oxide, which the added thickness mostly repeats.", "note": "This is one small glass. Its step scatters from glass to glass by 0.6 to 1.2 V, depending on the layer, so only the mean of many is a prediction. A state's shares are as our DFT code divides it among the atoms, and another division would give other shares.", "caution": "Some of these results are doubtful; see the notes after them.", "zero_of_the_shifts": "The blank only adds HfO₂ to HfO₂, which should shift nothing, yet its vacuum step lies 0.26 ± 0.05 V from that of the stack with no layer, for an unknown cause. So the zero of these shifts is unsure by about that much, and those from the blank were mostly more negative than the measured ones.", "threshold_shift_of_all_cells_V": {"mean": -0.288, "standard_error": 0.065, "cells": 128, "mean_from_the_stack_with_no_layer": -0.023}, "r2SCAN": {"vacuum_step_hafnia_less_silica_eV": -0.238, "slab_gap_eV": 4.056, "highest_filled_state_shares": {"Si": 0.0, "O": 0.93, "Hf": 0.02, "Ho": 0.05}, "lowest_empty_state_shares": {"Si": 0.2, "O": 0.65, "Hf": 0.02, "Ho": 0.12}, "threshold_shift_V": -1.603, "largest_force_left_eV_per_angstrom": 1.096, "dopants": {"Ho": {"effective_coordination_number": 5.1, "oxygen_bond_angstrom": 2.247, "share_of_its_oxygens_on_Si": 0.17, "share_of_its_oxygens_on_Hf": 0.71}}, "Si_O_Si_bridges": 46, "oxygens_on_one_Si": 4, "O_O_bonds": 0}, "structure_from_the_learned_potentials": {"cell_angstrom": [10.5, 10.5, 29.0], "elements": "Si O O O O Si Si O O O Si O Si O O Si Si O Si Si O O O O O O O Si O O Si O O O O O O O Si O Si Si O O Si O Si O O O O Si O O O O Si O O O Si O O Si O O Si O O Si Si Si O O O O Hf O O Hf Hf O O O O O Hf O O O O O Hf O O O Hf O O O O O O Hf O O Hf Hf Hf O O O O O Hf O O Hf Hf Hf O O Hf O O Hf O O O O Hf Hf O O Hf O Hf O Hf Hf O Hf Hf O Ho Ho O Ho O O O Ho O O Ho O O O Ho Ho O O Ho O", "tags": "11111010010010001101010101001101001111001001101010010010000111100101101111211121121112111212112221221111212212122111111222222121212211222212222211111111111111111111", "positions_angstrom": [[7.891, 3.37, 12.532], [7.484, 8.116, 14.842], [1.383, 8.158, 11.028], [8.23, 10.059, 13.154], [7.161, 10.457, 16.577], [1.683, 9.349, 5.77], [9.138, 7.031, 9.437], [3.358, 4.165, 8.366], [4.925, 0.256, 5.528], [8.581, 4.784, 13.007], [9.61, 0.079, 5.955], [5.833, 0.377, 7.995], [4.744, 1.641, 10.673], [0.012, 7.313, 8.647], [5.95, 8.423, 5.199], [5.747, 9.278, 8.265], [7.654, 2.166, 9.837], [8.936, 5.567, 18.196], [7.364, 8.308, 6.043], [2.938, 2.539, 12.946], [2.105, 6.207, 7.614], [2.793, 6.1, 12.096], [8.967, 1.576, 5.777], [6.497, 3.381, 13.295], [4.511, 8.769, 7.319], [5.715, 8.762, 9.774], [7.072, 8.589, 7.626], [4.584, 9.181, 5.725], [8.188, 0.823, 10.634], [10.341, 10.337, 11.768], [1.116, 0.447, 8.076], [1.799, 3.491, 12.215], [8.209, 4.13, 6.467], [3.106, 8.949, 5.047], [8.907, 7.426, 12.892], [3.467, 3.451, 14.18], [6.028, 2.23, 9.886], [6.418, 8.472, 12.341], [8.014, 2.541, 6.699], [8.266, 6.064, 8.367], [7.753, 8.513, 13.307], [0.682, 6.831, 7.242], [0.907, 7.991, 6.164], [9.288, 8.546, 10.19], [5.338, 9.11, 11.308], [1.533, 2.036, 8.061], [8.922, 0.586, 12.09], [8.243, 2.182, 8.271], [1.571, 4.999, 10.062], [2.145, 10.183, 7.082], [6.48, 2.259, 6.291], [0.251, 9.279, 10.575], [10.131, 0.107, 7.512], [10.202, 5.732, 6.586], [4.186, 2.468, 11.919], [7.892, 6.78, 5.874], [8.597, 5.654, 6.818], [3.987, 2.076, 7.101], [8.492, 9.428, 5.635], [8.993, 6.04, 10.685], [1.637, 5.004, 11.708], [3.421, 6.74, 9.707], [8.028, 3.375, 10.871], [5.31, 1.259, 6.732], [0.48, 10.253, 5.076], [3.526, 1.714, 9.602], [3.064, 2.584, 8.299], [1.055, 10.223, 9.518], [3.912, 8.455, 11.684], [2.675, 5.5, 8.934], [2.846, 7.403, 11.107], [9.319, 5.998, 12.252], [0.228, 0.213, 20.294], [5.32, 2.874, 18.131], [1.956, 9.35, 22.139], [9.103, 0.341, 18.307], [7.255, 9.591, 18.505], [3.776, 7.984, 19.889], [8.954, 9.35, 22.137], [3.633, 9.404, 18.453], [1.989, 6.875, 19.886], [3.706, 9.024, 23.952], [3.702, 5.504, 20.317], [3.669, 2.746, 20.042], [0.138, 8.014, 20.103], [1.951, 1.377, 21.937], [0.226, 4.325, 18.433], [0.21, 5.483, 20.191], [4.269, 6.455, 15.063], [5.455, 4.098, 22.137], [9.112, 3.015, 17.916], [8.956, 4.102, 22.141], [5.582, 6.838, 19.831], [7.231, 2.811, 19.71], [3.704, 1.331, 23.892], [0.204, 6.583, 23.902], [3.706, 10.463, 22.421], [5.475, 5.416, 18.41], [7.205, 6.582, 23.897], [1.956, 4.102, 22.136], [0.428, 1.201, 15.832], [7.222, 0.283, 20.207], [1.892, 0.141, 18.306], [5.442, 1.676, 19.854], [0.208, 3.772, 23.951], [7.29, 8.087, 20.001], [5.454, 7.878, 23.527], [0.204, 10.465, 22.422], [7.16, 4.211, 17.83], [7.204, 3.772, 23.953], [0.188, 2.782, 19.966], [0.204, 9.026, 23.95], [8.952, 1.378, 21.941], [3.638, 0.22, 20.262], [3.74, 4.232, 18.586], [7.254, 5.568, 20.317], [2.085, 5.593, 18.346], [8.95, 1.765, 19.812], [8.886, 6.832, 19.835], [8.954, 7.878, 23.528], [8.956, 6.629, 21.943], [3.706, 6.582, 23.899], [5.454, 2.626, 23.527], [5.452, 1.377, 21.941], [0.204, 1.332, 23.894], [1.944, 1.598, 19.788], [7.203, 9.023, 23.952], [1.844, 8.156, 18.249], [5.452, 6.625, 21.944], [8.982, 8.255, 18.012], [8.955, 2.627, 23.527], [1.954, 7.879, 23.531], [0.458, 5.027, 16.413], [7.016, 5.683, 16.272], [0.205, 5.217, 22.428], [5.456, 9.348, 22.135], [3.706, 5.216, 22.426], [7.206, 1.331, 23.898], [0.214, 9.423, 18.698], [7.205, 5.214, 22.426], [1.954, 6.629, 21.946], [1.955, 2.627, 23.523], [7.206, 10.465, 22.424], [3.705, 3.773, 23.951], [5.282, 4.525, 14.861], [9.263, 6.778, 16.207], [2.302, 1.198, 13.555], [5.672, 7.673, 16.006], [5.155, 0.206, 11.322], [5.672, 8.219, 18.137], [5.335, 0.238, 18.387], [1.966, 10.277, 15.263], [3.629, 8.868, 16.429], [0.615, 7.992, 15.733], [8.85, 1.456, 16.312], [1.9, 3.016, 18.155], [3.361, 1.191, 16.109], [0.376, 5.687, 12.441], [2.062, 2.933, 15.881], [2.276, 6.694, 16.303], [3.674, 4.32, 16.561], [7.01, 2.946, 16.214], [5.438, 1.374, 16.496], [8.845, 2.021, 12.902]]}, "structure_after_r2SCAN": {"cell_angstrom": [10.5, 10.5, 29.0], "elements": "Si O O O O Si Si O O O Si O Si O O Si Si O Si Si O O O O O O O Si O O Si O O O O O O O Si O Si Si O O Si O Si O O O O Si O O O O Si O O O Si O O Si O O Si O O Si Si Si O O O O Hf O O Hf Hf O O O O O Hf O O O O O Hf O O O Hf O O O O O O Hf O O Hf Hf Hf O O O O O Hf O O Hf Hf Hf O O Hf O O Hf O O O O Hf Hf O O Hf O Hf O Hf Hf O Hf Hf O Ho Ho O Ho O O O Ho O O Ho O O O Ho Ho O O Ho O", "tags": "11111010010010001101010101001101001111001001101010010010000111100101101111211121121112111212112221221111212212122111111222222121212211222212222211111111111111111111", "positions_angstrom": [[7.856, 3.426, 12.442], [7.351, 8.471, 14.803], [1.33, 8.182, 11.026], [8.186, 10.112, 12.992], [7.191, 11.177, 15.987], [1.683, 9.349, 5.77], [9.121, 7.072, 9.433], [3.358, 4.165, 8.366], [4.925, 0.256, 5.528], [8.574, 4.792, 12.983], [9.61, 0.079, 5.955], [5.833, 0.377, 7.995], [4.781, 1.734, 10.598], [0.012, 7.313, 8.647], [5.95, 8.423, 5.199], [5.747, 9.278, 8.265], [7.671, 2.219, 9.803], [8.732, 6.386, 17.629], [7.364, 8.308, 6.043], [3.139, 2.595, 12.824], [2.105, 6.207, 7.614], [2.771, 6.19, 12.087], [8.967, 1.576, 5.777], [6.416, 3.42, 13.075], [4.511, 8.769, 7.319], [5.69, 8.822, 9.778], [7.072, 8.589, 7.626], [4.584, 9.181, 5.725], [8.203, 0.885, 10.583], [10.356, 10.426, 11.738], [1.116, 0.447, 8.076], [1.911, 3.646, 12.44], [8.209, 4.13, 6.467], [3.106, 8.949, 5.047], [8.818, 7.443, 13.044], [3.78, 3.25, 14.157], [6.055, 2.297, 9.79], [6.356, 8.502, 12.271], [8.014, 2.541, 6.699], [8.266, 6.064, 8.367], [7.651, 8.623, 13.25], [0.682, 6.831, 7.242], [0.907, 7.991, 6.164], [9.282, 8.606, 10.153], [5.283, 9.22, 11.29], [1.533, 2.036, 8.061], [8.923, 0.659, 12.031], [8.243, 2.182, 8.271], [1.597, 4.962, 10.087], [2.145, 10.183, 7.082], [6.48, 2.259, 6.291], [0.236, 9.331, 10.569], [10.131, 0.107, 7.512], [10.202, 5.732, 6.586], [4.237, 2.777, 11.67], [7.892, 6.78, 5.874], [8.597, 5.654, 6.818], [3.987, 2.076, 7.101], [8.492, 9.428, 5.635], [8.875, 6.174, 10.736], [1.638, 5.064, 11.733], [3.387, 6.766, 9.701], [8.093, 3.438, 10.793], [5.31, 1.259, 6.732], [0.48, 10.253, 5.076], [3.542, 1.666, 9.558], [3.064, 2.584, 8.299], [1.073, 10.235, 9.513], [3.835, 8.596, 11.597], [2.675, 5.5, 8.934], [2.814, 7.481, 11.08], [9.265, 6.058, 12.288], [0.095, 1.246, 19.811], [5.185, 3.789, 17.403], [1.872, 10.36, 21.595], [9.006, 1.204, 17.818], [7.16, 10.503, 17.986], [3.622, 8.978, 19.281], [8.87, 10.36, 21.594], [3.538, 10.336, 17.724], [1.891, 7.862, 19.305], [3.622, 10.033, 23.408], [3.661, 6.482, 19.747], [3.64, 3.762, 19.474], [0.051, 8.975, 19.703], [1.868, 2.387, 21.394], [0.121, 5.232, 17.902], [0.094, 6.459, 19.589], [4.222, 7.018, 14.382], [5.371, 5.108, 21.594], [9.168, 3.813, 17.325], [8.872, 5.112, 21.597], [5.452, 7.819, 19.294], [7.15, 3.734, 19.034], [3.621, 2.341, 23.348], [0.12, 7.593, 23.358], [3.623, 11.472, 21.877], [5.285, 6.549, 17.667], [7.121, 7.592, 23.353], [1.872, 5.111, 21.592], [0.495, 1.582, 15.301], [7.126, 1.25, 19.68], [1.79, 1.088, 17.947], [5.338, 2.594, 19.259], [0.124, 4.782, 23.407], [7.245, 9.033, 19.439], [5.371, 8.887, 22.984], [0.12, 11.474, 21.878], [7.15, 4.8, 17.189], [7.12, 4.782, 23.409], [0.095, 3.77, 19.484], [0.12, 10.035, 23.407], [8.869, 2.388, 21.397], [3.634, 1.244, 19.715], [3.678, 5.194, 17.996], [7.101, 6.543, 19.771], [2.019, 6.503, 17.796], [8.899, 2.689, 19.274], [8.785, 7.72, 19.277], [8.87, 8.888, 22.984], [8.872, 7.639, 21.4], [3.622, 7.591, 23.356], [5.37, 3.636, 22.983], [5.369, 2.387, 21.397], [0.121, 2.341, 23.35], [1.887, 2.563, 19.328], [7.119, 10.033, 23.408], [1.598, 9.124, 17.664], [5.369, 7.635, 21.4], [9.043, 9.089, 17.494], [8.871, 3.636, 22.983], [1.87, 8.889, 22.988], [0.278, 5.934, 15.941], [6.615, 5.914, 15.549], [0.121, 6.226, 21.885], [5.372, 10.358, 21.592], [3.622, 6.225, 21.882], [7.122, 2.34, 23.354], [0.108, 10.355, 18.308], [7.122, 6.223, 21.882], [1.87, 7.639, 21.403], [1.871, 3.636, 22.98], [7.122, 11.474, 21.88], [3.621, 4.782, 23.408], [5.039, 5.065, 14.345], [9.434, 7.632, 15.731], [2.604, 1.159, 13.129], [5.537, 7.85, 15.882], [5.177, 0.333, 11.332], [5.569, 9.211, 17.656], [5.332, 1.163, 17.798], [1.925, 10.469, 14.78], [3.487, 9.117, 15.977], [0.708, 8.54, 14.874], [8.878, 2.074, 15.772], [1.81, 3.903, 17.693], [3.346, 1.306, 16.025], [0.334, 5.749, 12.379], [2.125, 3.058, 15.71], [2.293, 7.127, 15.618], [3.321, 5.121, 15.917], [7.166, 3.406, 15.777], [5.494, 2.019, 15.765], [8.821, 2.082, 12.878]]}, "notes_on_the_results": {"known_limit": "Where our DFT code holds a lanthanide's 4f shell in the core, it uses pslibrary's PAW files with an added f projector. That projector was set by agreement with VASP, so a repeat in VASP isn't wholly independent. "}, "run_times": ["melt and quench of 2 cells with the learned potential PET-MAD, 64 runs (164 atoms): 2,412 to 5,199 s each on 4 vCPUs (AMD EPYC, Intel Xeon).", "r²SCAN relaxation in our DFT code, 128 runs (164 atoms): 117 to 1,041 s each on 16 vCPUs (AMD EPYC, Intel Xeon).", "HSE06 single point in our DFT code, 4 runs (164 atoms): 493 to 879 s each on 16 vCPUs (AMD EPYC, Intel Xeon)."]}